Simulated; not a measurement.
{"formula": "ScRuRhIn", "space_group": "F-43m", "property": "Bader charges", "method": {"name": "r²SCAN, with Bader's analysis of the density", "program": "our DFT code", "known_error": "In our tests on over 100 crystals, our DFT code's and VASP's mean charges of an element differed by 0.01 e in the median, and by about 0.3 e at most, in perchlorates, where our DFT code's match a calculation with all the electrons."}, "notes": ["A Bader charge is not an oxidation state: in a salt it's usually smaller, and in an alloy it also counts how the atoms share the space.", "Our own script averages the atoms' charges, and gives any maximum of the density on a bond between two like atoms of a non-metal or metalloid to those atoms.", "Electrons between the atoms, as in an electride, count as an atom's unless the density has a maximum there."], "caution": "The crystal's structure or ground state is in some doubt; see the notes after the results.", "structure": {"cell": {"a": 6.398}, "sites": [["Sc", "4a", 0, 0, 0], ["Ru", "4c", 0.25, 0.25, 0.25], ["Rh", "4d", 0.75, 0.75, 0.75], ["In", "4b", 0.5, 0.5, 0.5]], "relaxed_in": "r²SCAN", "starting_structure": "a calculated one from the Alexandria database"}, "values": {"mean_charges_e": {"Sc": 1.58, "Ru": -0.93, "Rh": -1.04, "In": 0.4}, "mean_basin_volumes_Å3": {"Sc": 9.8, "Ru": 19.9, "Rh": 19.8, "In": 15.9}}, "ground_state": {"method": "r²SCAN", "program": "our DFT code", "energy_above_hull_meV_per_atom": 24, "magnetic_order": "none"}, "notes_on_the_results": {"notes": ["The remaining notes are on the crystal's structure and ground state.", "Another structure of this formula, one from Alexandria in space group Pmmm, lies 22 meV per atom below the crystal."]}, "run_times": {"this_property": ["Our DFT code, r²SCAN single point with Bader charges (4 atoms, 15×15×15 k-mesh): 24 s on 4 vCPUs (Intel Xeon)."]}}